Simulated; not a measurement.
{"material": "amorphous Al₆₄Zn₃₆ oxide", "nominal_atomic_percent": {"Al": 27.59, "O": 56.9, "Zn": 15.52}, "how_its_cells_were_made": "The learned potential PET-MAD-S 1.6 cooled 6 melts of about 101 atoms (starting temperature 2800 to 3400 K) at 62 to 75 K/ps, with its pressure corrected to DFT's, to 45% of their starting temperature, and then to 300 K in a few ps. VASP, in r²SCAN+rVV10 without spin, then relaxed each glass's atoms and volume at 0 K. Springs kept the hot anions from pairing. So fast a quench leaves more disorder than a real glass has, and the composition may really crystallise or unmix.", "cell": "Number 6 of 6. One cell's values scatter about the glass's.", "atoms_in_the_cell": {"Al": 28, "O": 57, "Zn": 15}, "structure": {"method": "A learned potential's quench, last relaxed in r²SCAN+rVV10 by our DFT code.", "cubic_cell_side_angstrom": 10.471, "positions_angstrom": {"Al": [[7.52, 3.39, 10.0], [9.35, 5.61, 4.45], [9.3, 2.79, 4.84], [1.37, 4.23, 3.08], [2.48, 8.33, 9.95], [7.17, 8.86, 7.57], [5.62, 0.65, 2.56], [8.2, 10.2, 4.8], [2.98, 1.02, 8.99], [3.63, 4.83, 6.2], [4.93, 0.68, 6.62], [0.65, 4.3, 7.35], [2.81, 6.3, 1.22], [7.6, 4.32, 2.53], [5.88, 7.0, 2.36], [0.48, 0.59, 3.64], [5.24, 5.34, 0.42], [7.87, 1.33, 7.36], [0.26, 9.39, 0.92], [2.7, 9.5, 2.5], [8.86, 7.05, 1.69], [4.92, 6.72, 8.19], [7.8, 6.45, 9.27], [0.27, 8.28, 3.75], [4.05, 2.81, 3.99], [9.16, 0.81, 9.72], [1.23, 3.04, 10.38], [2.26, 9.57, 5.62]], "O": [[4.61, 4.31, 4.81], [7.33, 7.88, 1.91], [6.24, 5.26, 1.97], [6.08, 0.33, 0.94], [2.2, 3.85, 6.59], [7.93, 8.77, 5.81], [4.76, 1.79, 5.27], [0.88, 9.15, 9.77], [8.13, 3.37, 1.18], [7.76, 3.47, 4.07], [4.66, 5.02, 7.61], [10.45, 1.77, 10.39], [1.77, 6.62, 10.3], [1.12, 8.74, 6.67], [10.44, 4.27, 4.21], [8.7, 5.72, 2.81], [2.53, 8.32, 1.3], [7.85, 1.88, 9.2], [2.77, 2.19, 10.27], [3.6, 4.73, 0.69], [3.45, 7.54, 8.62], [6.03, 6.33, 9.58], [0.38, 6.06, 7.5], [4.57, 6.92, 1.25], [6.86, 2.9, 7.06], [8.05, 5.67, 5.64], [9.03, 6.58, 0.05], [6.72, 10.42, 3.81], [1.6, 0.6, 4.97], [9.9, 1.89, 3.41], [6.76, 9.11, 9.31], [0.74, 4.04, 9.07], [10.23, 7.04, 4.79], [3.97, 9.77, 6.0], [8.1, 4.72, 8.97], [6.54, 0.11, 7.06], [2.38, 2.96, 3.71], [8.55, 1.28, 5.63], [9.14, 0.14, 8.08], [1.76, 0.97, 7.75], [2.2, 5.82, 2.85], [9.82, 9.76, 4.09], [3.09, 6.45, 5.9], [4.43, 1.54, 8.09], [5.01, 2.33, 2.58], [5.77, 3.66, 10.17], [5.34, 7.37, 4.01], [9.15, 10.12, 0.59], [4.2, 10.15, 3.0], [1.2, 10.42, 2.15], [0.84, 3.79, 1.46], [3.38, 9.96, 9.72], [10.28, 8.03, 2.06], [8.37, 7.53, 8.02], [5.85, 7.68, 7.07], [2.06, 8.64, 4.02], [9.8, 3.41, 6.53]], "Zn": [[3.35, 6.74, 4.08], [8.16, 4.41, 7.1], [5.27, 3.3, 8.28], [9.68, 7.5, 6.63], [0.48, 9.99, 8.01], [0.2, 5.88, 9.63], [6.75, 7.07, 5.49], [5.19, 9.29, 4.53], [4.19, 2.89, 0.9], [7.38, 9.39, 0.68], [9.79, 2.5, 1.62], [1.95, 2.04, 6.14], [2.03, 7.1, 7.35], [6.26, 3.24, 5.26], [5.23, 10.01, 9.84]]}}, "density": {"method": "The volume that VASP's r²SCAN+rVV10 gave after the learned potential's quench.", "known_error": "It was 4% from the measured density (root mean square) in 45 oxide glasses and dense films.", "g_per_cm3": 3.83}, "thermal_conductivity": {"method": "Calculated by the harmonic theory of Allen and Feldman, in r²SCAN+rVV10 without spin, by our plane-wave PAW DFT code. That relaxed the cell's atoms again at its volume, to 0.003 eV/Å, and found its force constants by perturbation theory, at 500 eV and Γ. They were interpolated to 4×4×4 wavevectors, with the long-ranged forces of the Born charges. A mode's diffusivity sums its couplings to the others by the heat flux, and we gave that sum's delta function a Gaussian's standard deviation of 1.4 meV, which is four spacings of the lower half of the modes. The modes have Bose–Einstein statistics, and the structure is frozen at every temperature. Anharmonicity, the long free paths of sound waves, any electrons' heat and a film's interfaces are left out.", "known_error": "It usually reads low, and it failed its check on films. For about 55 bulk oxide glasses at room temperature, it gave a median 0.8 of the measured value, and 0.65 to 1.1 for eight in ten. About a quarter of those were measured as diffusivities, which we multiplied by our own heat capacities. For 19 oxide and nitride films the median was 0.8 too, but that range was 0.5 to 1.6, and it predicted the changes between one laboratory's films no better than assuming none. In–Zn and In–Ga–Zn oxides read 0.45 to 0.75, and no oxide of Hf or Zr could be checked. Other temperatures are nearly unchecked, and the cold values can be much lower still, as Si₃N₄'s was at 100 K.", "at_300_k_w_per_m_k": 0.988, "along_x_y_and_z_at_300_k_w_per_m_k": [0.989, 0.956, 1.02], "by_temperature_w_per_m_k": {"100 K": 0.454, "150 K": 0.654, "200 K": 0.801, "250 K": 0.909, "300 K": 0.988, "400 K": 1.09, "500 K": 1.15, "600 K": 1.19}}, "dielectric_response": {"method": "Perturbation theory in r²SCAN+rVV10 by our DFT code, on a shifted 2×2×2 mesh, with the ions' part from the harmonic modes at Γ. One soft mode can dominate that part in a cell.", "known_error": "These weren't themselves checked against measurements. In 356 oxide cells both constants were a median 2% above those of a method in VASP, whose static constant erred by about 25% against measured oxides. That one was 1.6 to 1.8 times too high for five of nine films with much La or Zr, and only 0.4 to 0.6 of the four highest measured constants, those of Nb₂O₅, SrTa₂O₆, LaLuO₃ and a bismuth borate.", "electronic_dielectric_constant": 3.06, "static_dielectric_constant": 9.25, "mean_born_charges_e": {"Al": 2.71, "O": -1.87, "Zn": 2.03}}, "run_times": ["r²SCAN+rVV10 relaxation, perturbation theory with a field and Allen–Feldman sums in our DFT code (100 atoms): 367 s on 16 vCPUs (AMD EPYC)."]}